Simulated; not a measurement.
{"formula": "La8Sb3Te4Se", "space_group": "R-3m", "property": "electric field gradients and quadrupole couplings", "method": {"name": "r²SCAN+rVV10", "program": "dft", "known_error": "In our tests on 74 crystals, 83 quadrupole couplings of various elements lay typically 10% from the measured ones, and within 25% four times in five, though small ones can be far off."}, "notes": ["The gradients are for atoms at rest. Vzz is the tensor's principal value of largest size. A coupling is the size of eQVzz/h, for the isotope's tabulated quadrupole moment Q (Stone, IAEA, INDC(NDS)-0833, 2021). A site's number counts its element's sites in the structure's order.", "Spin–orbit coupling is left out, which can move the gradients at and beside Sb and Te. In our tests it moved some heavy elements' by next to nothing, and Bi's in Bi₂Se₃ by over half."], "caution": "Some of these results are doubtful; see the notes after them.", "values": {"sites": {"La1": {"Vzz_1e21_V_per_m2": 0.25, "asymmetry": 0.0, "isotope": "139La", "quadrupole_coupling_size_MHz": 1.25, "highest_NQR_line_MHz": 0.268}, "La2": {"Vzz_1e21_V_per_m2": 4.36, "asymmetry": 0.06, "isotope": "139La", "quadrupole_coupling_size_MHz": 21.7, "highest_NQR_line_MHz": 4.65}, "Sb": {"Vzz_1e21_V_per_m2": -1.25, "asymmetry": 0.81, "Vzz_axis": "at right angles to c", "isotope": "121Sb", "quadrupole_coupling_size_MHz": 16.4, "highest_NQR_line_MHz": 4.46}, "Te1": {"Vzz_1e21_V_per_m2": -1.37, "asymmetry": 0.0}, "Te2": {"Vzz_1e21_V_per_m2": 1.75, "asymmetry": 0.59}, "Se": {"Vzz_1e21_V_per_m2": 1.07, "asymmetry": 0.0}}}, "structure": {"cell": {"a": 9.095, "c": 22.423}, "sites": [["La", "6c", 0, 0, 0.2475], ["La", "18h", 0.1636, 0.8364, 0.5791], ["Sb", "9d", 0.5, 0, 0.5], ["Te", "3a", 0, 0, 0], ["Te", "9e", 0.5, 0, 0], ["Se", "3b", 0, 0, 0.5]], "relaxed_in": "r²SCAN+rVV10", "starting_structure": "a calculated one from the Alexandria database"}, "ground_state": {"method": "r²SCAN+rVV10", "program": "dft", "energy_above_hull_meV_per_atom": 10, "magnetic_order": "none"}, "notes_on_the_results": {"notes": ["By Löwdin's projections, Sb's p orbital along the axis of Vzz holds 1.29 electrons, and the two across it 1.29 each on average. These counts move charge from anions to cations, so they compare only between sites with like neighbours, and to about 0.03 electron. In our tests an imbalance of under 0.2 electron followed the gradient poorly.", "At La1, La2, Te1, Te2 and Se, a coarser mesh of k-points may change the gradient by up to a quarter, or by 0.04 × 10²¹ V/m² where it is small.", "Where the asymmetry is near 1, Vzz's sign and axis say little."]}, "run_times": {"this_property": ["r²SCAN+rVV10 single point with electric field gradients, 2 runs (16 atoms): 16 s (6×6×6 k-mesh) and 64 s (7×7×7 k-mesh) on 16 vCPUs.", "r²SCAN+rVV10 single point (16 atoms, 432 k-points): 41 s on 16 vCPUs (AMD EPYC).", "Together these used 32 vCPU-minutes."]}}